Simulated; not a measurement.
{"formula": "Y2Fe3Rh2B4", "space_group": "Fmmm", "property": "electric field gradients and quadrupole couplings", "method": {"name": "r²SCAN", "program": "dft", "known_error": "In our tests on 74 crystals, none a known magnet or with a U, 83 quadrupole couplings lay typically 10% from the measured ones, but small ones can be far off, and in four salts with nearly degenerate d orbitals Fe's Mössbauer splittings were mostly 1.6 to 3 times too large."}, "notes": ["The gradients are for atoms at rest. Vzz is the tensor's principal value of largest size. A coupling is the size of eQVzz/h, for the isotope's tabulated quadrupole moment Q (Stone, IAEA, INDC(NDS)-0833, 2021). A site's number counts its element's sites in the structure's order.", "The gradients are those of the magnetic state, whose order, uneven filling of the orbitals or slight distortion can give a site a gradient or an asymmetry that the structure's symmetry forbids. Where it makes a site's atoms differ, the largest is given. An NQR line leaves out the hyperfine field of that order, which would split it.", "The remaining notes are on the crystal's structure and ground state.", "r²SCAN puts the magnetic metals Cr, Fe and Co too low in energy beside many of their compounds, so one that has been made can seem unstable, most of all where that element is among its competing phases.", "r²SCAN can give a metal moments that are too large, or that the real one lacks, and can choose the wrong order."], "caution": "Some of these results are doubtful; see the notes after them.", "values": {"sites": {"Y": {"Vzz_1e21_V_per_m2": -9.01, "asymmetry": 0.26}, "Fe1": {"Vzz_1e21_V_per_m2": 8.3, "asymmetry": 0.2}, "Fe2": {"Vzz_1e21_V_per_m2": 1.02, "asymmetry": 0.75}, "Rh": {"Vzz_1e21_V_per_m2": 7.3, "asymmetry": 0.03}, "B": {"Vzz_1e21_V_per_m2": 0.8, "asymmetry": 0.52, "Vzz_axis": "at 83° to its shortest bond (to Fe)", "isotope": "11B", "quadrupole_coupling_size_MHz": 0.788, "highest_NQR_line_MHz": 0.411}}}, "structure": {"cell": {"a": 5.312, "b": 9.163, "c": 11.084}, "sites": [["Y", "8i", 0, 0, 0.3531], ["Fe", "4a", 0, 0, 0], ["Fe", "8f", 0.25, 0.25, 0.25], ["Rh", "8e", 0.25, 0.25, 0], ["B", "16m", 0, 0.1576, 0.1405]], "relaxed_in": "r²SCAN", "starting_structure": "a calculated one from the Open Quantum Materials Database"}, "ground_state": {"method": "r²SCAN", "program": "dft", "energy_above_hull_meV_per_atom": 95, "magnetic_order": "antiferromagnetic"}, "notes_on_the_results": {"notes": ["By Löwdin's projections, B's p orbital along the axis of Vzz holds 0.86 electrons, and the two across it 0.92 each on average. These counts move charge from anions to cations, so they compare only between sites with like neighbours, and to about 0.03 electron. In our tests an imbalance of under 0.2 electron followed the gradient poorly.", "At Y, Fe1, Fe2 and Rh, a coarser mesh of k-points may change the gradient by up to a quarter, or by 0.04 × 10²¹ V/m² where it is small."]}, "run_times": {"this_property": ["r²SCAN single point with electric field gradients, 2 runs (22 atoms, spin-polarised): 69 s (384 k-points) and 1.7 min (720 k-points) on 16 vCPUs (AMD EPYC).", "r²SCAN single point (22 atoms, 360 k-points, spin-polarised): 92 s on 16 vCPUs (Intel Xeon).", "Together these used 70 vCPU-minutes."]}}